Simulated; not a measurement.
{"formula": "K2SiAs2", "space_group": "Ibam", "property": "relaxed structure and formation energy", "method": {"name": "r²SCAN+rVV10", "program": "dft", "known_error": "On compounds with a large volume per atom in our tests, it missed measured formation enthalpies by 0.06 eV per atom and volumes by 1.7% on average. Its competing phases and elements may have used any of our builds. Put on one zero, their energies agreed within 0.13 meV per atom in nine of ten, but about one magnetic run in fifty ended in another state."}, "notes": ["A learned potential took the relaxation's first steps, and DFT finished it. No distortion of lower symmetry was looked for, except any that an order of spins or orbitals brings, so the crystal may be unstable against one.", "The hull is built from a list of measured and predicted phases of these elements, in the same method. Most of those were relaxed by a learned potential and then loosely by DFT, which in a few left the potential's cell as it was.", "The formation energy is relative to bcc K, diamond Si and grey As.", "Our list of phases has no other structure of this formula, so none was compared.", "The gap in r²SCAN+rVV10 is typically 20 to 30% too narrow, by our tests."], "values": {"formation_energy_eV_per_atom": -0.583, "energy_above_hull_meV_per_atom": 0, "cohesive_energy_eV_per_atom": 3.14, "band_gap_eV": 1.3, "gap_is_direct": false, "least_direct_gap_eV": 1.61, "density_g_per_cm3": 2.94, "volume_Å3_per_atom": 28.97, "magnetic_order": "none", "dimensions_of_bonding": 3, "is_polar": false, "nearest_neighbours_Å": {"Si–As": 2.38, "K–As": 3.37}, "neighbours": {"K": "6 As at 3.37 to 3.55 Å and 2 Si at 3.40 Å", "Si": "4 As at 2.38 Å [SiAs₄ tetrahedron, angles 97 to 121°]", "As": "2 Si at 2.38 Å (83° apart) and 6 K at 3.37 to 3.55 Å"}, "shortest_distances_of_other_pairs_Å": {"Si–Si": 3.16, "K–K": 3.89}, "lowest_mixture_of_other_formulas": [{"formula": "K5SiAs3", "space_group": "Pnma", "share_of_atoms": 0.45, "formation_energy_eV_per_atom": -0.587, "structure_is_by_analogy": true}, {"formula": "KSi3As3", "space_group": "Pbam", "share_of_atoms": 0.35, "formation_energy_eV_per_atom": -0.326, "structure_is_from": "the Materials Project"}, {"formula": "KAs", "space_group": "P2_12_12_1", "share_of_atoms": 0.2, "formation_energy_eV_per_atom": -0.592, "structure_is_from": "the Materials Project"}], "energy_above_that_mixture_meV_per_atom": -87}, "structure": {"cell": {"a": 6.932, "b": 13.216, "c": 6.323}, "sites": [["K", "8j", 0.1629, 0.3563, 0], ["Si", "4a", 0, 0, 0.25], ["As", "8j", 0.1688, 0.101, 0]], "relaxed_in": "r²SCAN+rVV10", "before_relaxation": {"source": "a calculated one from the Materials Project", "space_group": "Ibam", "cell": {"a": 7.009, "b": 13.32, "c": 6.36}, "sites": [["K", "8j", 0.1644, 0.3566, 0], ["Si", "4a", 0, 0, 0.25], ["As", "8j", 0.1663, 0.1004, 0]]}}, "notes_on_the_results": {"notes": ["Through its 4 As, Si shares edges with 2 Si. That count leaves out K.", "The relaxed crystal is itself among the listed phases, one from the Materials Project, and the Materials Project or the COD lists a sample in its space group.", "No moments survive from a start with parallel spins.", "The band gap is indirect, from the zone-boundary point k = (0, 1, 0) to a point near k = (0, 1, 0.38). The least direct gap lies at the zone-boundary point k = (0, 1, 0). Here k is in the reciprocal axes of the conventional cell."]}, "run_times": {"relaxation_and_ground_state": ["r²SCAN+rVV10 single point, 2 runs (10 atoms): 11 s (32 k-points, spin-polarised) and 13 s (128 k-points) on 4 vCPUs (AMD EPYC).", "r²SCAN+rVV10 relaxation (10 atoms, 32 k-points, 5 steps): 14 s on 4 vCPUs (AMD EPYC).", "r²SCAN+rVV10 single point with band energies (10 atoms, 32 k-points, bands at 61 k-points): 10 s on 16 vCPUs (AMD EPYC).", "r²SCAN+rVV10 single point with band energies (10 atoms, 32 k-points, bands at 11 k-points): 8 s on 4 vCPUs (AMD EPYC).", "Together these used 5.7 vCPU-minutes."]}}